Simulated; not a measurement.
{"formula": "C15H10BrClO", "space_group": "P-1", "property": "spin–orbit splittings at the band edges", "method": {"name": "r²SCAN with spin–orbit coupling", "program": "dft", "known_error": "In our tests on 11 semiconductors with no atom heavier than tellurium, r²SCAN's split-off energies were typically 5% under the measured ones (in Carrier and Wei, arXiv:cond-mat/0403409), while its gaps are usually too narrow, and its spin splittings have had only one test against measurement (Sakano et al., arXiv:1205.3005)."}, "notes": ["The bands, and so the gap, were made self-consistent with spin–orbit coupling, with no atom moved.", "The crystal has an inversion, which with time reversal keeps every level twofold, so no band's spins are split.", "Coordinates of k are in the reciprocal axes of the conventional cell.", "The remaining notes are on the crystal's structure and ground state.", "In a crystal of molecules, the gap in r²SCAN+rVV10 was typically 35 to 45% narrower than by G₀W₀ in our tests."], "structure": {"cell": {"a": 5.872, "b": 7.126, "c": 14.536, "alpha": 87.69, "beta": 83.48, "gamma": 87.53}, "sites": [["C", "2i", 0.0017, 0.0576, 0.1594], ["C", "2i", 0.1027, 0.0852, 0.3418], ["C", "2i", 0.1046, 0.9825, 0.6771], ["C", "2i", 0.155, 0.9998, 0.7677], ["C", "2i", 0.2025, 0.509, 0.7551], ["C", "2i", 0.2121, 0.1286, 0.176], ["C", "2i", 0.2526, 0.4435, 0.8421], ["C", "2i", 0.2603, 0.1379, 0.268], ["C", "2i", 0.3437, 0.2342, 0.0138], ["C", "2i", 0.363, 0.6484, 0.2235], ["C", "2i", 0.365, 0.494, 0.6783], ["C", "2i", 0.3805, 0.1923, 0.1022], ["C", "2i", 0.4193, 0.5847, 0.3095], ["C", "2i", 0.4674, 0.7065, 0.0545], ["C", "2i", 0.4704, 0.3645, 0.8532], ["H", "2i", 0.0388, 0.9544, 0.911], ["H", "2i", 0.0349, 0.5721, 0.7465], ["H", "2i", 0.1401, 0.0951, 0.4126], ["H", "2i", 0.1224, 0.4562, 0.9008], ["H", "2i", 0.174, 0.2272, 0.9918], ["H", "2i", 0.1949, 0.7098, 0.2142], ["H", "2i", 0.3154, 0.0583, 0.7799], ["H", "2i", 0.3251, 0.5423, 0.6102], ["H", "2i", 0.4227, 0.1912, 0.2817], ["H", "2i", 0.448, 0.7877, 0.8793], ["O", "2i", 0.2656, 0.7166, 0.0387], ["Br", "2i", 0.1972, 0.602, 0.4151], ["Cl", "2i", 0.3061, 0.0473, 0.5864]], "relaxed_in": "r²SCAN+rVV10", "starting_structure": "a measured one from the Crystallography Open Database"}, "values": {"r²SCAN_gap_without_the_coupling_eV": 2.22, "r²SCAN_gap_with_the_coupling_eV": 2.22, "valence_top_at": "zone-boundary point k = (0.5, 0.5, 0.5)", "conduction_bottom_at": "zone-boundary point k = (0.5, 0.5, 0.5)", "valence_spin_splitting_meV": 0, "valence_spin_splitting_coefficient_α_eV_Å": 0, "conduction_spin_splitting_meV": 0, "conduction_spin_splitting_coefficient_α_eV_Å": 0}, "ground_state": {"method": "r²SCAN+rVV10", "program": "dft", "energy_above_hull_meV_per_atom": 217, "magnetic_order": "none"}, "notes_on_the_results": {"notes": ["Without the coupling, neither edge is a threefold level that lies clear of the other bands, so no split-off energy is given."]}, "run_times": {"this_property": ["r²SCAN single point, 2 runs (56 atoms): 11 s (16 k-points) and 34 s (72 k-points) on 16 vCPUs (Intel Xeon).", "r²SCAN single point with band energies, 2 runs (56 atoms, 16 k-points): 13 s (bands at 24 k-points) and 30 s (bands at 72 k-points) on 16 vCPUs.", "r²SCAN+SOC single point with band energies (56 atoms, 16 k-points, with a search for the band edges over many further k-points): 20 s on 16 vCPUs (AMD EPYC).", "Together these used 29 vCPU-minutes."]}}